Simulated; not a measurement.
{"material": "amorphous Mg₀.₇Ta₀.₃O₁.₄₅ on monolayer MoS₂", "family": "amorphous insulators on monolayer channels", "design": {"channel": "MoS2", "host": "Mg", "guest": "Ta", "share": 0.3, "nitrogen": 0}, "what": "one cell of amorphous Mg₀.₇Ta₀.₃O₁.₄₅", "formula": "Mg33Ta14O68", "method": "Quenched from the melt with the learned potential PET-MAD, which also gave the vibrations, and relaxed with its cell in r²SCAN (our DFT code). The gap with vibrations is from one snapshot, so its difference from the gap at rest is noisy. A gap is at Γ. It passes over one filled level for every 20 anions, and up to as many empty ones that are spread over fewer than ten atoms. The optical permittivity is from r²SCAN in VASP.", "check_against_measurements": {"summary": "This method failed its check, against 20 barriers for holes by photoemission on MoS₂ and WS₂ of one or more layers. A change of insulator was 1.31 eV off (root mean square), where 0.5 was allowed and predicting no change gives 1.28. The values were 1.0 eV off, and the worst, one each of TiO₂ and ZnO, 2.5 eV. Three changes of channel on silica were 0.95 eV off, against 0.57. Six conduction edges by internal photoemission were from 0.4 eV too low to 1.4 eV too high. These figures are from before hydrogen was tethered to the anions in the melt. The channel's gap, which the barrier for electrons subtracts, is unchecked, as are the density, the permittivity and the bonds.", "properties": {}}, "caveats": ["By our own rule, a cell is partly crystallised if its cations' strongest Bragg peak is over half a perfect crystal's. Glassy ones have 0.15 to 0.4 of it, and some lie between.", "The hybrid's gaps of these glasses can miss those of real films by about 2 eV either way. Silica's is 9.9 eV against a measured 8.9 (Afanas'ev and Stesmans, 2000)."], "quench_ps": 13.8, "partly_crystallised": false, "density_g_cm3": 5.215, "optical_permittivity_zz": 3.335, "gap_ev": {"r2scan": 4.331, "hse06": 5.112, "dielectric_dependent_pbe0": 6.339, "dielectric_dependent_pbe0_with_vibrations": 6.143}, "cations": {"Mg": {"anions_around": 4.879, "median_bond_angstrom": 2.038}, "Ta": {"anions_around": 5.714, "median_bond_angstrom": 1.967}}, "largest_force_left_ev_angstrom": 0.072, "structure_from_learned_potential": {"lattice_angstrom": [[11.247, 0.0, 0.0], [0.0, 11.247, 0.0], [0.0, 0.0, 11.247]], "sites_fractional": [["Mg", 0.5824, 0.0973, 0.4629], ["O", 0.1653, 0.158, 0.0896], ["O", 0.6482, 0.7423, 0.9316], ["O", 0.7223, 0.9107, 0.0896], ["O", 0.7153, 0.8192, 0.6343], ["O", 0.3186, 0.4212, 0.0135], ["Mg", 0.524, 0.6216, 0.1612], ["Mg", 0.0118, 0.896, 0.31], ["O", 0.9356, 0.1818, 0.6886], ["Ta", 0.5173, 0.3882, 0.6368], ["O", 0.258, 0.001, 0.238], ["O", 0.476, 0.2461, 0.5558], ["Ta", 0.3308, 0.0988, 0.0926], ["Ta", 0.499, 0.8494, 0.3521], ["Ta", 0.3151, 0.6014, 0.9767], ["O", 0.8395, 0.2166, 0.4941], ["O", 0.497, 0.8514, 0.7148], ["Ta", 0.8965, 0.1753, 0.1753], ["O", 0.8461, 0.8105, 0.332], ["O", 0.2512, 0.8132, 0.7267], ["Mg", 0.5362, 0.4232, 0.3619], ["Mg", 0.9581, 0.0183, 0.755], ["O", 0.0442, 0.0619, 0.421], ["O", 0.5099, 0.5054, 0.5173], ["Mg", 0.1176, 0.5906, 0.7971], ["Mg", 0.7431, 0.9477, 0.2612], ["O", 0.9853, 0.0221, 0.1875], ["O", 0.8856, 0.1402, 0.0041], ["O", 0.7583, 0.1216, 0.237], ["O", 0.425, 0.2035, 0.1731], ["O", 0.6029, 0.2585, 0.3673], ["O", 0.959, 0.9111, 0.6087], ["Ta", 0.0034, 0.1959, 0.5148], ["O", 0.603, 0.7467, 0.4246], ["Mg", 0.0626, 0.0188, 0.0236], ["Mg", 0.2298, 0.8743, 0.8887], ["O", 0.3937, 0.9508, 0.0527], ["O", 0.8205, 0.6632, 0.5106], ["O", 0.1923, 0.6579, 0.552], ["Mg", 0.1331, 0.1265, 0.2732], ["Mg", 0.4855, 0.3842, 0.0656], ["O", 0.7207, 0.2167, 0.8411], ["Mg", 0.3914, 0.7053, 0.7518], ["O", 0.0033, 0.2448, 0.2836], ["O", 0.2081, 0.9344, 0.5478], ["O", 0.5867, 0.0074, 0.8935], ["Mg", 0.9728, 0.4963, 0.0543], ["Mg", 0.2774, 0.4797, 0.1996], ["O", 0.4412, 0.9638, 0.4762], ["O", 0.3646, 0.7533, 0.9244], ["Mg", 0.0467, 0.415, 0.3069], ["Mg", 0.7618, 0.2028, 0.6685], ["Mg", 0.2171, 0.1398, 0.8109], ["Ta", 0.6343, 0.5927, 0.8616], ["O", 0.6788, 0.3561, 0.6207], ["Mg", 0.3142, 0.3867, 0.8217], ["O", 0.8005, 0.9629, 0.8074], ["O", 0.152, 0.8696, 0.0383], ["Mg", 0.0193, 0.3255, 0.7694], ["Mg", 0.5357, 0.1867, 0.8863], ["Mg", 0.5499, 0.8767, 0.0259], ["O", 0.4577, 0.4691, 0.2204], ["Mg", 0.9044, 0.5979, 0.6661], ["O", 0.6992, 0.649, 0.1945], ["O", 0.1111, 0.4255, 0.1455], ["O", 0.9266, 0.3815, 0.9124], ["O", 0.9158, 0.6588, 0.0511], ["O", 0.4834, 0.342, 0.8], ["O", 0.5746, 0.99, 0.2985], ["O", 0.1121, 0.7609, 0.2418], ["O", 0.1418, 0.1965, 0.6324], ["O", 0.4897, 0.7913, 0.1926], ["O", 0.2667, 0.1724, 0.417], ["O", 0.7548, 0.9785, 0.4541], ["O", 0.7049, 0.4921, 0.3816], ["O", 0.6337, 0.0738, 0.6425], ["Mg", 0.7539, 0.0274, 0.9622], ["O", 0.3267, 0.7857, 0.3645], ["Ta", 0.8304, 0.849, 0.5136], ["Ta", 0.3013, 0.2153, 0.5725], ["Ta", 0.7946, 0.6237, 0.3312], ["O", 0.3051, 0.3805, 0.6233], ["O", 0.1073, 0.0106, 0.8488], ["Ta", 0.1866, 0.6923, 0.3755], ["Ta", 0.7789, 0.3151, 0.9641], ["O", 0.7529, 0.5945, 0.745], ["O", 0.0359, 0.4815, 0.6877], ["O", 0.3427, 0.1004, 0.6884], ["O", 0.1677, 0.3004, 0.852], ["O", 0.1966, 0.5263, 0.3568], ["O", 0.3574, 0.1586, 0.9355], ["O", 0.3024, 0.6475, 0.1408], ["O", 0.703, 0.4643, 0.9477], ["Mg", 0.3629, 0.9347, 0.6372], ["Mg", 0.0677, 0.7259, 0.0721], ["O", 0.8431, 0.3343, 0.1272], ["O", 0.1403, 0.604, 0.9677], ["Ta", 0.6404, 0.9428, 0.741], ["O", 0.2925, 0.5601, 0.8025], ["Mg", 0.7348, 0.3359, 0.4461], ["O", 0.5256, 0.5865, 0.7293], ["Mg", 0.1701, 0.322, 0.0217], ["Mg", 0.281, 0.995, 0.4074], ["Mg", 0.2889, 0.837, 0.1532], ["Mg", 0.774, 0.7453, 0.0637], ["O", 0.0607, 0.3502, 0.4745], ["O", 0.4967, 0.5608, 0.9892], ["O", 0.0502, 0.7823, 0.4493], ["O", 0.9311, 0.5468, 0.2964], ["Mg", 0.5951, 0.1844, 0.2119], ["Ta", 0.1157, 0.8086, 0.6142], ["O", 0.0221, 0.7196, 0.7266], ["Mg", 0.6387, 0.6461, 0.5815], ["Mg", 0.16, 0.4726, 0.5595], ["O", 0.6156, 0.2594, 0.0435]]}, "structure_after_r2scan": {"lattice_angstrom": [[11.201, -0.061, -0.201], [-0.061, 10.833, -0.036], [-0.201, -0.036, 11.611]], "sites_fractional": [["Mg", 0.597, 0.0872, 0.459], ["O", 0.162, 0.1693, 0.0906], ["O", 0.6571, 0.7425, 0.9186], ["O", 0.7185, 0.9109, 0.0818], ["O", 0.7318, 0.8205, 0.6253], ["O", 0.3094, 0.4296, 0.0061], ["Mg", 0.5414, 0.6115, 0.1569], ["Mg", 0.0049, 0.9019, 0.314], ["O", 0.9324, 0.1826, 0.6928], ["Ta", 0.515, 0.3929, 0.6416], ["O", 0.2723, 0.0134, 0.2398], ["O", 0.4665, 0.2507, 0.5541], ["Ta", 0.3275, 0.1004, 0.0884], ["Ta", 0.5105, 0.8415, 0.3439], ["Ta", 0.3202, 0.6102, 0.9682], ["O", 0.8387, 0.2206, 0.5002], ["O", 0.5053, 0.8274, 0.692], ["Ta", 0.8981, 0.1807, 0.1798], ["O", 0.8427, 0.8108, 0.3275], ["O", 0.2462, 0.8323, 0.7252], ["Mg", 0.5221, 0.4223, 0.3665], ["Mg", 0.9517, 0.0177, 0.7619], ["O", 0.0353, 0.0594, 0.4183], ["O", 0.5092, 0.5133, 0.5217], ["Mg", 0.0975, 0.589, 0.8079], ["Mg", 0.7437, 0.946, 0.2473], ["O", 0.9865, 0.0231, 0.187], ["O", 0.8783, 0.1411, 0.0129], ["O", 0.7629, 0.1281, 0.2451], ["O", 0.4243, 0.2178, 0.1605], ["O", 0.5937, 0.2519, 0.3703], ["O", 0.9675, 0.9279, 0.6134], ["Ta", 0.0017, 0.1888, 0.5226], ["O", 0.6205, 0.7379, 0.4123], ["Mg", 0.0612, 0.026, 0.0273], ["Mg", 0.2043, 0.8547, 0.8937], ["O", 0.4185, 0.9606, 0.0727], ["O", 0.8236, 0.656, 0.5049], ["O", 0.1751, 0.6518, 0.563], ["Mg", 0.139, 0.1304, 0.2752], ["Mg", 0.4725, 0.3741, 0.0727], ["O", 0.7242, 0.2132, 0.8413], ["Mg", 0.3826, 0.7025, 0.7468], ["O", 0.0119, 0.2546, 0.2804], ["O", 0.2287, 0.8791, 0.5081], ["O", 0.5814, 0.9981, 0.8768], ["Mg", 0.945, 0.5015, 0.1113], ["Mg", 0.2743, 0.5035, 0.2026], ["O", 0.4579, 0.9582, 0.4699], ["O", 0.3923, 0.7598, 0.9154], ["Mg", 0.063, 0.424, 0.3192], ["Mg", 0.7598, 0.2055, 0.6719], ["Mg", 0.215, 0.1271, 0.8078], ["Ta", 0.6274, 0.5876, 0.8555], ["O", 0.6752, 0.3572, 0.6214], ["Mg", 0.313, 0.381, 0.8242], ["O", 0.8, 0.9537, 0.812], ["O", 0.1759, 0.8945, 0.0531], ["Mg", 0.0081, 0.3206, 0.7829], ["Mg", 0.5299, 0.1786, 0.8839], ["Mg", 0.5425, 0.8662, 0.0024], ["O", 0.4518, 0.4737, 0.221], ["Mg", 0.8871, 0.5928, 0.6625], ["O", 0.7128, 0.6426, 0.1839], ["O", 0.1108, 0.4447, 0.1505], ["O", 0.938, 0.3733, 0.9302], ["O", 0.935, 0.6715, 0.0641], ["O", 0.4818, 0.33, 0.7953], ["O", 0.5808, 0.9905, 0.2929], ["O", 0.118, 0.7773, 0.262], ["O", 0.1395, 0.166, 0.6333], ["O", 0.4987, 0.7802, 0.1907], ["O", 0.2611, 0.1689, 0.4231], ["O", 0.7623, 0.9811, 0.4542], ["O", 0.694, 0.4898, 0.3739], ["O", 0.6388, 0.0671, 0.6396], ["Mg", 0.7475, 0.0258, 0.9568], ["O", 0.3439, 0.7752, 0.3496], ["Ta", 0.8439, 0.8491, 0.5073], ["Ta", 0.2968, 0.2127, 0.5755], ["Ta", 0.7917, 0.6212, 0.3293], ["O", 0.2951, 0.3791, 0.6353], ["O", 0.0963, 0.0032, 0.8567], ["Ta", 0.1909, 0.7161, 0.3976], ["Ta", 0.7821, 0.3114, 0.9662], ["O", 0.7301, 0.5949, 0.7286], ["O", 0.017, 0.475, 0.6978], ["O", 0.3446, 0.0896, 0.6814], ["O", 0.1639, 0.2946, 0.8507], ["O", 0.2021, 0.5475, 0.3582], ["O", 0.3523, 0.1484, 0.9316], ["O", 0.286, 0.6613, 0.1216], ["O", 0.7187, 0.4715, 0.9377], ["Mg", 0.373, 0.9241, 0.6207], ["Mg", 0.0951, 0.7314, 0.0899], ["O", 0.84, 0.3439, 0.1304], ["O", 0.1556, 0.6783, 0.9397], ["Ta", 0.6456, 0.9315, 0.7338], ["O", 0.2764, 0.5595, 0.8055], ["Mg", 0.7264, 0.3353, 0.4491], ["O", 0.5021, 0.5652, 0.7401], ["Mg", 0.1467, 0.3359, 0.017], ["Mg", 0.3008, 0.9938, 0.3998], ["Mg", 0.3089, 0.8436, 0.1617], ["Mg", 0.7829, 0.7454, 0.0564], ["O", 0.0693, 0.3447, 0.4834], ["O", 0.5028, 0.5566, 0.9916], ["O", 0.0272, 0.7855, 0.4615], ["O", 0.9266, 0.5374, 0.2935], ["Mg", 0.5911, 0.1752, 0.216], ["Ta", 0.1068, 0.8104, 0.6218], ["O", 0.0115, 0.7184, 0.7204], ["Mg", 0.6392, 0.6537, 0.573], ["Mg", 0.1474, 0.4713, 0.5859], ["O", 0.6193, 0.2567, 0.0389]]}, "run_times": ["r²SCAN and HSE06 on the channel in our DFT code, 2 runs (3 to 12 atoms): 8 to 30 s each on 16 vCPUs (AMD EPYC, Intel Xeon).", "melt, quench and vibrations of the glass with PET-MAD, 6 runs (115 atoms): 2,219 to 2,625 s each on 4 vCPUs (AMD EPYC).", "r²SCAN relaxation of the glass in our DFT code, 6 runs (115 atoms): 159 to 523 s each on 16 vCPUs (AMD EPYC).", "levels of the glass in our DFT code, once with HSE06 and twice with dielectric-dependent PBE0, 6 runs (115 atoms): 299 to 588 s each on 16 vCPUs (AMD EPYC).", "melt and quench of the film with PET-MAD, 16 runs (142 atoms): 859 to 3,323 s each on 4 vCPUs (AMD EPYC, Intel Xeon).", "relaxation of the sheet on the film with PET-MAD and D3, 16 runs (178 atoms): 377 to 754 s each on 4 vCPUs (AMD EPYC, Intel Xeon).", "r²SCAN+rVV10 relaxation of the stack in our DFT code, 16 runs (178 atoms): 63 to 123 s each on 16 vCPUs (AMD EPYC)."]}